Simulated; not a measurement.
{"formula": "La2SI2", "space_group": "R-3m", "property": "orbital make-up of the electronic states", "method": {"name": "r²SCAN+rVV10, with Löwdin's projections of the states", "program": "our DFT code", "known_error": "In our tests on 61 crystals, our DFT code and VASP agreed within 0.05 eV on a centre and 1 point on a share nine times in ten, but another choice of orbitals often changes a share by 10 to 60% of itself, and typically moves a centre by 0.1 eV, or by 0.3 for an early metal's d and 0.7 for a metal's p."}, "notes": ["Our DFT code projects the states on free atoms' orbitals, made orthogonal by Löwdin's method, and our own script averages over energy, so counts and shares are approximate.", "A shell's centre is the mean energy of the middle 80% of its filled states, over all its element's atoms, and its marks are the means around their 10% and 90% points. Its count includes its share of the bonds, so a formally empty shell has one too.", "Energies are from the Fermi level, and states are counted down to −12 eV, or −17 for La 5d, S 3p and I 5p. A shell may have gaps between its marks, so its centre is a mean and needn't be a level. Weight in a distant band can pull a mark far out, and the centre too.", "Densities of states are of both spins, and are converged to about 5%, except beside narrow peaks and in dips. Those at the Fermi level are averaged over about 0.1 eV, so beside a steep edge they take in its tail.", "The rest of the states lies in shells that aren't named, such as most elements' outer s, or in no orbital, as between the atoms. Most metals' empty p shells aren't projected on, so their neighbours' counts and shares take in part of that weight.", "The d shell of La is wide enough to take in part of the neighbours' states, so its weight in the filled states and at the Fermi level can be too high.", "The f shell of La is empty in the free atom, so its count is mixed in from other states, and its weight in the filled states and at the Fermi level depends much on the projection.", "These states are calculated without spin–orbit coupling, which would split I 5p."], "values": {"filled_shells": {"La 5d": {"electrons_per_atom": 2.1, "centre_eV": null, "lower_mark_eV": null, "upper_mark_eV": -0.5}, "La 4f": {"electrons_per_atom": 0.2, "centre_eV": -2.71, "lower_mark_eV": -5.1, "upper_mark_eV": -0.4}, "S 3p": {"electrons_per_atom": 4.4, "centre_eV": -4.95, "lower_mark_eV": -5.6, "upper_mark_eV": -4.0}, "I 5p": {"electrons_per_atom": 5.2, "centre_eV": -4.15, "lower_mark_eV": -5.2, "upper_mark_eV": -3.5}}, "states_at_the_fermi_level_per_eV_per_atom": 0.28, "mean_states_per_eV_per_atom_in_ranges_from_the_fermi_level": {"−1.5 to 0 eV": 0.27, "−0.3 to 0 eV": 0.14, "0 to 0.3 eV": 0.57, "0 to 1.5 eV": 1.21}, "shares_at_the_fermi_level_percent": {"La 5d": 74, "La 4f": 16, "I 5p": 4, "S 3p": 1, "the rest": 5}, "states_at_the_fermi_level_per_eV_per_atom_of_its_element": {"La 5d": 0.52, "La 4f": 0.11, "S 3p": 0.018, "I 5p": 0.027}}, "structure": {"cell": {"a": 4.282, "c": 32.167}, "sites": [["La", "6c", 0, 0, 0.3807], ["S", "3a", 0, 0, 0], ["I", "6c", 0, 0, 0.2194]], "relaxed_in": "r²SCAN+rVV10", "starting_structure": "a calculated one, made by putting other elements into a structure from the Materials Project or the Crystallography Open Database and relaxing it with the learned potential PET-OMat"}, "ground_state": {"method": "r²SCAN+rVV10", "program": "our DFT code", "energy_above_hull_meV_per_atom": 0, "magnetic_order": "none"}, "notes_on_the_results": {"notes": ["Part of La 5d lies far down, among the s bands, which pull its lower mark down to −9.5 eV, and can pull its centre too, which comes out at −3.35 eV, so neither is given as a value.", "Within 1.5 eV of the Fermi level the density of states, per eV and atom and averaged over about 0.1 eV, is highest (7.14) at the upper end of that range. Unaveraged, it is under 0.002, as in a gap or a very light band, from about −3.05 to −1.45 eV."]}, "run_times": {"this_property": ["Our DFT code, r²SCAN+rVV10 single point with density of states (5 atoms, 10×10×10 k-mesh, 18×18×18 k-mesh for the density of states): 28 s on 16 vCPUs (Intel Xeon)."]}}